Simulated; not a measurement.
{"formula": "VCoSi", "space_group": "F-43m", "property": "lattice thermal conductivity", "of": {"temperature_K": 300}, "method": {"name": "the phonons' Boltzmann equation with three-phonon, four-phonon and isotope scattering, and wave-like tunnelling between branches, on forces from r²SCAN", "program": "The DFT code, phono3py 4.13 and FourPhonon 1.3, with our own scripts for the force constants", "known_error": "In our test of r²SCAN near 300 K on 44 crystals that are bonded in three dimensions, it lay typically 13% above single crystals' measured values and 50% above polycrystals', and one in ten was off by a factor of 2."}, "notes": ["The conductivity is a mean over directions, for the perfect lattice as it is at 0 K, whether or not that survives to this temperature.", "The force constants were fitted to the forces in 78 randomly displaced supercells, with Born charges found by perturbation theory with r²SCAN.", "The strongest bonds set the cubic forces' share, which says little of a loosely held atom.", "The carriers' medians are weighted by the heat that each mode carries, and that of the free path needn't be the product of the other two. These medians follow whichever modes still carry the heat, so more scattering can raise them.", "Branches are counted from the lowest at each wavevector.", "The phonons' mesh has 4,913 wavevectors, and a listed mode's share of the heat is that of all its equivalent wavevectors together. The modes nearest Γ also stand for the longer waves that the mesh misses, so their shares, and those of the lowest frequencies, depend on the mesh.", "The grains' walls are taken to scatter every phonon.", "The crystal is taken as perfectly ordered, and any mixing of its elements on one kind of site, as in a solid solution, would usually lower the conductivity, and greatly if their masses differ widely.", "Wavevectors q are in the reciprocal axes of the conventional cell.", "The remaining notes are on the crystal's structure and ground state.", "r²SCAN puts the magnetic metals Cr, Fe and Co too low in energy beside many of their compounds, so one that has been made can seem unstable, most of all where that element is among its competing phases.", "In an intermetallic compound, boride, carbide or silicide of a transition metal, the gap in r²SCAN can be too wide as well as too narrow."], "values": {"conductivity_W_per_m_K": 60, "isotopically_pure_conductivity_W_per_m_K": 61, "conductivity_in_100_nm_grains_W_per_m_K": 33, "frequency_below_which_heat_is_carried_in_100_nm_grains_cm-1": {"50%": 189, "90%": 295}, "percent_of_heat_by_the_lowest_three_branches_in_100_nm_grains": 79, "lattice_thermal_diffusivity_mm2_per_s": 22, "isochoric_heat_capacity_MJ_per_m3_K": 2.69, "heat_carriers": {"median_free_path_nm": 65, "median_speed_km_per_s": 4.0, "median_lifetime_ps": 16, "percent_of_heat_capacity_that_carries_half_the_heat": 4.5}, "frequency_below_which_heat_is_carried_cm-1": {"50%": 160, "90%": 279}, "percent_of_heat_by_frequency_cm-1": {"0 to 50": 11, "50 to 100": 17, "100 to 150": 17, "150 to 200": 23, "200 to 250": 14, "250 to 300": 12, "300 to 350": 5, "over 350": 1}, "percent_of_heat_by_branch": {"1": 23, "2": 23, "3": 39, "4": 4, "5": 4, "6": 6, "7 to 9": 1}, "modes_that_carry_the_most_heat": [{"branch": 3, "at": "q = (1/17, 1/17, 1/17)", "equivalent_wavevectors": 8, "frequency_cm-1": 50, "speed_km_per_s": 7.8, "lifetime_ps": 120, "percent_of_heat": 4.0}, {"branch": 3, "at": "q = (2/17, 0, 0)", "equivalent_wavevectors": 6, "frequency_cm-1": 56, "speed_km_per_s": 7.6, "lifetime_ps": 140, "percent_of_heat": 3.0}, {"branch": 3, "at": "q = (5/17, 3/17, 1/17)", "equivalent_wavevectors": 48, "frequency_cm-1": 161, "speed_km_per_s": 6.6, "lifetime_ps": 20, "percent_of_heat": 1.7}, {"branch": 3, "at": "q = (3/17, 1/17, 1/17)", "equivalent_wavevectors": 24, "frequency_cm-1": 93, "speed_km_per_s": 7.5, "lifetime_ps": 27, "percent_of_heat": 1.7}, {"branch": 1, "at": "q = (1/17, 1/17, 1/17)", "equivalent_wavevectors": 8, "frequency_cm-1": 28, "speed_km_per_s": 4.4, "lifetime_ps": 160, "percent_of_heat": 1.6}, {"branch": 2, "at": "q = (1/17, 1/17, 1/17)", "equivalent_wavevectors": 8, "frequency_cm-1": 28, "speed_km_per_s": 4.4, "lifetime_ps": 160, "percent_of_heat": 1.6}, {"branch": 3, "at": "q = (2/17, 2/17, 0)", "equivalent_wavevectors": 12, "frequency_cm-1": 80, "speed_km_per_s": 7.6, "lifetime_ps": 40, "percent_of_heat": 1.5}, {"branch": 2, "at": "q = (3/17, 1/17, 1/17)", "equivalent_wavevectors": 24, "frequency_cm-1": 54, "speed_km_per_s": 4.4, "lifetime_ps": 60, "percent_of_heat": 1.3}], "heat_capacity_weighted_anharmonic_linewidth_percent_of_frequency": 0.25, "cubic_forces_at_classical_thermal_displacements_percent_of_harmonic": 11, "four_phonon_percent_of_heat_carrying_phonons_scattering": 5, "tunnelling_percent_of_conductivity": 0}, "structure": {"cell": {"a": 5.381}, "sites": [["V", "4a", 0, 0, 0], ["Co", "4c", 0.25, 0.25, 0.25], ["Si", "4b", 0.5, 0.5, 0.5]], "relaxed_in": "r²SCAN", "starting_structure": "a calculated one from the Open Quantum Materials Database"}, "ground_state": {"method": "r²SCAN", "program": "dft", "energy_above_hull_meV_per_atom": 10, "magnetic_order": "none"}, "notes_on_the_results": {"notes": ["The conductivity would be 6% higher without four-phonon scattering, and 3% lower in the relaxation-time approximation.", "Our own correction for the longest sound waves, which phono3py's mesh samples poorly, gives 6% of the conductivity.", "By the fitted force constants, the lowest optical mode at Γ is 307 cm⁻¹, with 61% of its kinetic energy on V and 35% on Co; and the lowest mode of the waves that double the cell, at L, is 187 cm⁻¹, moving the atoms mostly across the wavevector, with 63% of its kinetic energy on Co, 26% on V and 11% on Si. A mode can be low because its atoms are heavy, so these shares needn't show which atom is held most loosely.", "A separate calculation of its harmonic spectrum, by frozen waves, found no imaginary mode at its own wavevectors.", "The remaining notes are on the crystal's structure and ground state.", "The crystal lies 10 meV per atom above another structure of this formula, a measured one (COD 8102916) in space group Pnma."]}, "run_times": {"this_property": ["Drawing of randomly displaced supercells: 1 s on 4 vCPUs (Intel Xeon).", "r²SCAN single point, 76 runs: from 19 s (18 atoms, 30 k-points) to 52 s (27 atoms, 25 k-points) on 4 vCPUs (Intel Xeon), summing to 45 min.", "r²SCAN single point, 6 runs (30 atoms): from 7 s (30 k-points) to 26 s (40 k-points) on 16 vCPUs, summing to 98 s.", "r²SCAN DFPT permittivity and Born charges with their ground state (3 atoms, 8×8×8 k-mesh, further k-points of its own for the field's response): 11 s on 4 vCPUs (Intel Xeon).", "phono3py and FourPhonon, phonon Boltzmann transport with three-phonon scattering and randomly sampled four-phonon processes, after a fit of force constants to given forces (3 atoms, 4,913 three-phonon q-points): 1.7 min on 16 vCPUs (AMD EPYC).", "Together these used 3.9 vCPU-hours."]}}